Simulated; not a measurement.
{"formula": "BaNdAgTe2Se", "space_group": "Cmcm", "property": "band gap", "method": {"name": "HSE06, without phonons or spin–orbit coupling, but for the values that name the coupling", "program": "our DFT code", "known_error": "In our tests on 80 compounds of Cu or Ag, HSE06 missed the measured gap by 0.35 eV on average, and was usually too narrow."}, "notes": ["Real 4f levels can lie within the gap, and absorb light below it.", "Coordinates of k are in the reciprocal axes of the conventional cell.", "The remaining notes are on the crystal's structure and ground state.", "Nd is calculated as trivalent, with its 4f electrons held in the core, so their moment and levels are left out. Its PAW file is pslibrary's, regenerated with an added f projector that was set by agreement with VASP.", "The ground state's values with spin–orbit coupling are our DFT code's without it, plus the changes that VASP finds in r²SCAN, since our DFT code can't add it with our PAW files that hold 4f electrons in the core."], "caution": "The crystal's structure or ground state is in some doubt; see the notes after the results.", "values": {"band_gap_eV": 1.43, "gap_type": "indirect", "valence_top_at": "Γ", "conduction_bottom_at": "zone-boundary point k = (0, 1, 0)", "least_direct_gap_eV": 1.89, "least_direct_gap_at": "zone-boundary point k = (0, 1, 0)", "band_gap_with_spin_orbit_eV": 1.24, "least_direct_gap_with_spin_orbit_eV": 1.7}, "structure": {"cell": {"a": 4.507, "b": 14.878, "c": 11.127}, "sites": [["Ag", "4c", 0, 0.4737, 0.25], ["Ba", "4c", 0, 0.7356, 0.25], ["Nd", "4a", 0, 0, 0], ["Te", "8f", 0, 0.3552, 0.0563], ["Se", "4c", 0, 0.0745, 0.25]], "relaxed_in": "r²SCAN+rVV10", "starting_structure": "a calculated one from the Open Quantum Materials Database"}, "ground_state": {"method": "r²SCAN+rVV10", "program": "our DFT code", "energy_above_hull_meV_per_atom": 0, "band_gap_eV": 1.07, "band_gap_with_spin_orbit_eV": 0.87, "magnetic_order_without_4f_moments": "none"}, "notes_on_the_results": {"notes": ["The gap with spin–orbit coupling is HSE06's, less the 0.19 eV that the coupling takes from the gap in VASP's r²SCAN on this structure. That is only an estimate, and may be too wide, since VASP's band edges weren't searched for. The least direct gap with it is estimated in the same way. The coupling can't be added in our DFT code, since our PAW files with 4f electrons in the core are only scalar-relativistic.", "The remaining notes are on the crystal's structure and ground state.", "The ground state's band edges weren't searched for again with spin–orbit coupling, so its gap with that may be too wide."]}, "run_times": {"this_property": ["Our DFT code, HSE06 single point with band energies (12 atoms, 48 k-points, bands at 1 k-point): 3.7 min on 16 vCPUs (Intel Xeon)."]}}